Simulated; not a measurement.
{"formula": "Sr3MoN4", "space_group": "Pmn2_1", "property": "effective masses", "method": {"name": "r²SCAN without spin–orbit coupling or phonons, as the bare bands' conductivity masses, averaged over each edge's carriers at 300 K", "program": "The DFT code and BoltzTraP2 26.3.1", "known_error": "In our tests against HSE06 with spin–orbit coupling, r²SCAN's mean masses were 8% off for the electrons of 12 semiconductors and 13% off for the holes of nine, which were mostly too light."}, "notes": ["A carrier's mass is the harmonic mean over directions.", "The distance to the next band is the least at one k-point, among the states within 0.1 eV of the edge.", "Coordinates of k are in the reciprocal axes of the conventional cell.", "The remaining notes are on the crystal's structure and ground state.", "The gap in r²SCAN is typically 20 to 30% too narrow, by our tests."], "caution": "The crystal's structure or ground state is in some doubt; see the notes after the results.", "structure": {"cell": {"a": 7.936, "b": 6.904, "c": 5.628}, "sites": [["Sr", "2a", 0, 0.1429, 0], ["Sr", "4b", 0.243, 0.3257, 0.4991], ["Mo", "2a", 0, 0.8208, 0.4624], ["N", "2a", 0, 0.0871, 0.5393], ["N", "2a", 0, 0.8157, 0.1368], ["N", "4b", 0.2021, 0.6922, 0.5465]], "relaxed_in": "r²SCAN", "starting_structure": "a calculated one from the Alexandria database"}, "values": {"electron_mass_mₑ": 1.5, "electron_masses_by_direction_mₑ": {"along b": 1.2, "along a": 1.7, "along c": 1.7}, "electron_density_of_states_mass_mₑ": 2.2, "effective_density_of_conduction_states_at_300_K_per_cm3": 8.3e+19, "conduction_bottom_at": "near k = (0, 0.2, 0)", "distance_to_the_next_conduction_band_eV": 0.09, "hole_mass_mₑ": 2.8, "hole_masses_by_direction_mₑ": {"along b": 1.9, "along a": 3.1, "along c": 4.2}, "hole_density_of_states_mass_mₑ": 2.7, "effective_density_of_valence_states_at_300_K_per_cm3": 1.1e+20, "valence_top_at": "zone-boundary point k = (0, 0.5, 0)", "distance_to_the_next_valence_band_eV": 0.04}, "ground_state": {"method": "r²SCAN", "program": "dft", "energy_above_hull_meV_per_atom": 59, "magnetic_order": "none"}, "notes_on_the_results": {"notes": ["The remaining notes are on the crystal's structure and ground state.", "The crystal lies 59 meV per atom above another structure of this formula, a measured one (COD 8101306) in space group C2/c."]}, "run_times": {"this_property": ["r²SCAN single point with band energies, 5 runs (16 atoms, 36 k-points): from 13 s (bands at 42 k-points) to 88 s (bands at 320 k-points) on 16 vCPUs, summing to 2.5 min.", "r²SCAN single point with band energies (16 atoms, 36 k-points, bands at 1 k-point): 11 s on 4 vCPUs (AMD EPYC).", "BoltzTraP2, band interpolation and Boltzmann transport (16 atoms, 9 bands, 494 irreducible k-points): 16 s on 4 vCPUs (Intel Xeon).", "Together these used 42 vCPU-minutes."]}}